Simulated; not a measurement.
{"material": "amorphous SiO₂/largely crystalline HfO₂ with an oxide layer of 75% Sr and 25% Ti", "family": "dipole layers between amorphous silica and largely crystalline hafnia", "design": {"dopant": "Ti", "codopant": "Sr", "share": 75}, "added_cations_1e14_per_cm2": {"Sr": 5.44, "Ti": 1.81}, "method": "Learned potentials made this structure. NEP89 quenched the two films, and PET-MAD relaxed them, and then, with every mass set to 25 u, melted the middle of the stack at 5000 K, held it at 3200 K for 4.5 ps, cooled it to 1400 K in 9 ps and then to 100 K, and relaxed it. r²SCAN at 500 eV (PAW, Γ point, dipole correction) then relaxed it for up to 12 steps, towards 0.12 eV/Å. Atoms tagged 0 stayed where the potentials put them, and those tagged 2 moved as one body. The undoped stacks' and crystalline oxides' values were calculated beforehand in the DFT code, with the same PAW files. A threshold shift is the vacuum step of a blank, which is the same stack with a layer of HfO₂, less this stack's.", "check_against_measurements": "This method missed its check: for six elements, differences between mean shifts were 0.32 V off, where 0.25 was allowed and predicting no change gives 0.44. That supports a large change's direction, and not its size. The other quantities are unchecked. Measured with Sr alone, in other stacks: the most negative of five caps of unknown dose (Kirsch et al., Applied Physics Letters, 2008), whose shifts were 0.25 to 0.6 V in size (Sivasubramani et al., VLSI Symposium 2007). Measured with Ti alone, in other stacks: about +0.25 V for 1 nm of its oxide (Maeng et al., Applied Physics Letters 96, 082905, 2010).", "limits": "There is no silicon channel, gate metal or fixed charge, and the layer was put at the interface by hand. The potentials have no explicit long-range electrostatics. PET-MAD's energies favour large dipoles more than r²SCAN's do, so it probably exaggerates differences between layers. The slab's free faces can set its gap. The melt's height is fixed by an assumed volume for each oxide, which the added thickness mostly repeats.", "note": "This is one small glass. Its step scatters from glass to glass by 0.6 to 1.2 V, depending on the layer, so only the mean of many is a prediction. A state's shares are as the DFT code divides it among the atoms, and another division would give other shares.", "zero_of_the_shifts": "The blank only adds HfO₂ to HfO₂, which should shift nothing, yet its vacuum step lies 0.26 ± 0.05 V from that of the stack with no layer, for an unknown cause. So the zero of these shifts is unsure by about that much, and those from the blank were mostly more negative than the measured ones.", "threshold_shift_of_all_cells_V": {"mean": -0.927, "standard_error": 0.08, "cells": 128, "mean_from_the_stack_with_no_layer": -0.662}, "r2SCAN": {"vacuum_step_hafnia_less_silica_eV": -0.751, "slab_gap_eV": 3.419, "highest_filled_state_shares": {"O": 0.94, "Si": 0.03, "Hf": 0.0, "Ti": 0.01, "Sr": 0.02}, "lowest_empty_state_shares": {"O": 0.21, "Si": 0.01, "Hf": 0.01, "Ti": 0.76, "Sr": 0.01}, "threshold_shift_V": -0.632, "largest_force_left_eV_per_angstrom": 0.107, "dopants": {"Sr": {"effective_coordination_number": 4.66, "oxygen_bond_angstrom": 2.497, "share_of_its_oxygens_on_Si": 0.67, "share_of_its_oxygens_on_Hf": 0.38}, "Ti": {"effective_coordination_number": 4.56, "oxygen_bond_angstrom": 1.89, "share_of_its_oxygens_on_Si": 0.33, "share_of_its_oxygens_on_Hf": 0.56}}, "Si_O_Si_bridges": 41, "oxygens_on_one_Si": 14, "O_O_bonds": 0}, "structure_from_the_learned_potentials": {"cell_angstrom": [10.5, 10.5, 29.0], "elements": "O O O O O O O O Si O Si O O O Si O Si O O Si O Si O O Si Si Si O O O Si O O O Si O Si O O O Si O O O O O O O O Si Si Si Si O Si O O O O Si O O Si O Si O Si O O O Si Si Hf O O Hf Hf O O O O Hf O O O O O Hf O Hf O O O O Hf O O Hf O Hf O Hf O O O O O O Hf O O O O Hf Hf Hf O Hf O O Hf O O O Hf O Hf O O O Hf Hf O O Hf O Hf O O O Hf O Hf O O Ti Sr O Sr Ti O Sr O O Sr O Sr O O Sr O O", "tags": "001010101101101100101000000111100101010101101000101000101111001110101011212122221212212111121121211212122211222212112122112122122122112111121211111111111111111111", "positions_angstrom": [[5.346, 7.885, 5.464], [6.791, 5.822, 5.864], [6.739, 8.479, 9.406], [0.037, 2.566, 6.68], [6.074, 4.997, 12.242], [3.437, 4.273, 8.098], [8.15, 3.328, 12.065], [1.665, 0.792, 5.711], [3.972, 8.988, 11.379], [10.314, 0.315, 12.038], [1.586, 2.216, 6.474], [9.927, 4.904, 9.734], [10.373, 8.268, 10.982], [2.336, 8.826, 7.21], [7.313, 10.098, 9.262], [1.799, 3.605, 9.982], [7.77, 0.373, 6.312], [4.191, 5.452, 5.84], [7.279, 4.687, 9.938], [1.474, 7.513, 7.686], [9.551, 2.845, 14.239], [8.383, 5.905, 6.134], [7.542, 0.557, 7.908], [5.347, 9.317, 7.66], [9.937, 8.491, 5.924], [5.214, 8.133, 8.774], [2.143, 9.734, 5.849], [6.129, 0.748, 16.437], [5.036, 8.303, 12.271], [4.088, 8.45, 9.822], [9.474, 9.596, 11.432], [5.153, 6.782, 7.859], [8.458, 3.424, 7.999], [4.068, 1.534, 14.862], [2.932, 2.97, 8.913], [4.035, 0.224, 11.465], [5.375, 6.476, 6.262], [9.978, 1.56, 16.508], [8.534, 5.994, 7.759], [2.371, 8.595, 11.616], [9.028, 3.075, 6.501], [1.519, 2.664, 15.04], [0.19, 3.868, 12.098], [8.937, 9.77, 6.013], [1.328, 6.018, 11.319], [9.098, 7.178, 5.387], [3.725, 9.862, 5.408], [1.899, 6.135, 6.906], [8.715, 10.04, 10.026], [8.52, 4.809, 8.869], [4.605, 8.635, 16.052], [2.922, 4.879, 6.668], [5.168, 9.394, 6.031], [10.449, 7.977, 7.378], [10.49, 2.804, 15.604], [0.84, 8.941, 5.144], [6.153, 0.424, 10.016], [3.119, 8.058, 15.644], [8.407, 9.093, 12.526], [5.497, 0.636, 14.975], [6.382, 10.398, 5.598], [2.355, 1.893, 7.86], [1.316, 7.588, 10.82], [4.039, 2.129, 9.684], [9.314, 3.976, 13.023], [8.192, 1.866, 5.804], [5.029, 1.328, 10.671], [2.261, 3.598, 5.876], [1.686, 7.375, 9.256], [8.988, 4.465, 5.649], [0.705, 4.6, 10.733], [6.806, 3.913, 11.346], [3.968, 2.43, 23.43], [10.442, 4.225, 16.407], [2.678, 4.184, 23.8], [5.66, 7.552, 18.442], [1.302, 4.182, 22.33], [0.18, 9.433, 22.034], [7.96, 5.926, 21.84], [7.954, 9.428, 21.839], [6.502, 2.534, 18.357], [3.964, 9.43, 23.431], [6.865, 5.906, 18.187], [5.433, 5.932, 22.033], [5.118, 7.681, 23.852], [6.875, 4.272, 20.304], [2.706, 9.431, 21.848], [5.236, 4.147, 17.602], [9.555, 6.014, 18.183], [0.351, 4.348, 18.48], [4.293, 5.992, 18.021], [7.924, 7.679, 23.792], [4.059, 2.116, 17.822], [3.675, 3.957, 16.17], [1.301, 7.684, 22.332], [9.676, 9.447, 18.117], [2.673, 0.681, 23.802], [2.926, 9.374, 19.727], [1.563, 4.202, 20.196], [3.97, 5.93, 23.428], [9.274, 1.025, 19.413], [6.553, 4.182, 22.325], [4.099, 7.73, 19.83], [10.365, 7.683, 23.856], [5.12, 4.181, 23.853], [2.676, 7.684, 23.804], [6.414, 4.308, 16.071], [9.272, 7.757, 19.966], [9.213, 9.43, 23.423], [2.71, 5.934, 21.847], [0.182, 2.433, 22.034], [5.429, 9.433, 22.035], [1.444, 2.584, 18.173], [9.214, 2.432, 23.424], [5.626, 0.627, 18.359], [0.416, 0.618, 18.185], [5.116, 0.682, 23.855], [2.913, 2.387, 19.665], [7.923, 0.684, 23.788], [10.363, 0.682, 23.852], [0.239, 7.686, 18.529], [1.629, 5.927, 18.236], [7.926, 4.184, 23.801], [6.778, 7.548, 20.203], [6.546, 0.683, 22.323], [7.956, 2.44, 21.84], [8.294, 9.565, 19.684], [0.185, 5.934, 22.039], [10.367, 4.18, 23.854], [1.512, 0.647, 20.057], [1.299, 0.682, 22.33], [9.214, 5.93, 23.426], [6.825, 0.684, 20.187], [0.512, 7.695, 16.407], [6.548, 7.682, 22.322], [1.549, 7.678, 20.193], [3.06, 5.865, 19.697], [1.639, 9.268, 18.171], [5.785, 7.578, 16.309], [2.708, 2.429, 21.848], [8.118, 5.922, 19.743], [5.43, 2.433, 22.035], [7.873, 2.527, 19.787], [9.289, 3.976, 19.607], [4.399, 9.304, 17.596], [1.586, 9.137, 16.012], [1.853, 0.758, 13.026], [2.026, 0.538, 16.623], [8.188, 5.895, 16.011], [2.958, 2.133, 16.233], [4.044, 4.05, 19.619], [8.807, 0.325, 14.177], [5.789, 2.592, 11.374], [4.076, 0.56, 19.774], [7.061, 7.226, 11.982], [6.821, 9.378, 18.386], [2.105, 5.804, 15.805], [6.504, 1.227, 13.91], [4.958, 9.62, 14.819], [5.514, 3.531, 14.104], [8.903, 5.375, 13.643], [0.839, 9.787, 14.596]]}, "structure_after_r2SCAN": {"cell_angstrom": [10.5, 10.5, 29.0], "elements": "O O O O O O O O Si O Si O O O Si O Si O O Si O Si O O Si Si Si O O O Si O O O Si O Si O O O Si O O O O O O O O Si Si Si Si O Si O O O O Si O O Si O Si O Si O O O Si Si Hf O O Hf Hf O O O O Hf O O O O O Hf O Hf O O O O Hf O O Hf O Hf O Hf O O O O O O Hf O O O O Hf Hf Hf O Hf O O Hf O O O Hf O Hf O O O Hf Hf O O Hf O Hf O O O Hf O Hf O O Ti Sr O Sr Ti O Sr O O Sr O Sr O O Sr O O", "tags": "001010101101101100101000000111100101010101101000101000101111001110101011212122221212212111121121211212122211222212112122112122122122112111121211111111111111111111", "positions_angstrom": [[5.346, 7.885, 5.464], [6.791, 5.822, 5.864], [6.737, 8.475, 9.396], [0.037, 2.566, 6.68], [6.073, 4.964, 12.223], [3.437, 4.273, 8.098], [8.148, 3.275, 11.944], [1.665, 0.792, 5.711], [3.986, 8.94, 11.362], [10.281, 0.322, 12.007], [1.586, 2.216, 6.474], [9.925, 4.907, 9.716], [10.381, 8.267, 10.97], [2.336, 8.826, 7.21], [7.312, 10.089, 9.255], [1.801, 3.608, 9.96], [7.77, 0.373, 6.312], [4.191, 5.452, 5.84], [7.265, 4.712, 9.913], [1.474, 7.513, 7.686], [9.486, 2.791, 14.139], [8.383, 5.905, 6.134], [7.542, 0.557, 7.908], [5.347, 9.317, 7.66], [9.937, 8.491, 5.924], [5.214, 8.133, 8.774], [2.143, 9.734, 5.849], [6.142, 0.605, 16.207], [5.046, 8.197, 12.21], [4.068, 8.461, 9.791], [9.468, 9.589, 11.408], [5.153, 6.782, 7.859], [8.458, 3.424, 7.999], [4.009, 1.436, 14.716], [2.932, 2.97, 8.913], [4.049, 0.168, 11.463], [5.375, 6.476, 6.262], [9.967, 1.454, 16.356], [8.534, 5.994, 7.759], [2.386, 8.544, 11.618], [9.028, 3.075, 6.501], [1.492, 2.549, 14.874], [0.194, 3.816, 12.043], [8.937, 9.77, 6.013], [1.312, 5.996, 11.282], [9.098, 7.178, 5.387], [3.725, 9.862, 5.408], [1.899, 6.135, 6.906], [8.723, 10.028, 9.995], [8.52, 4.809, 8.869], [4.573, 8.52, 15.867], [2.922, 4.879, 6.668], [5.168, 9.394, 6.031], [10.449, 7.977, 7.378], [10.48, 2.7, 15.458], [0.84, 8.941, 5.144], [6.151, 0.416, 10.002], [3.094, 7.926, 15.474], [8.39, 9.074, 12.481], [5.427, 0.537, 14.773], [6.382, 10.398, 5.598], [2.355, 1.893, 7.86], [1.312, 7.571, 10.812], [3.995, 2.089, 9.702], [9.296, 3.912, 12.917], [8.192, 1.866, 5.804], [5.017, 1.294, 10.671], [2.261, 3.598, 5.876], [1.687, 7.366, 9.25], [8.988, 4.465, 5.649], [0.699, 4.581, 10.702], [6.791, 3.898, 11.3], [4.018, 2.294, 23.241], [10.442, 4.112, 16.267], [2.729, 4.047, 23.611], [5.688, 7.426, 18.238], [1.353, 4.046, 22.141], [0.23, 9.296, 21.844], [8.01, 5.789, 21.65], [8.005, 9.291, 21.65], [6.531, 2.386, 18.158], [4.015, 9.294, 23.242], [6.887, 5.775, 17.992], [5.484, 5.795, 21.843], [5.169, 7.544, 23.662], [6.898, 4.134, 20.103], [2.756, 9.294, 21.658], [5.27, 4.02, 17.433], [9.593, 5.87, 18.049], [0.388, 4.212, 18.325], [4.32, 5.864, 17.832], [7.974, 7.543, 23.602], [4.084, 1.956, 17.639], [3.686, 3.829, 16.025], [1.352, 7.547, 22.143], [9.695, 9.311, 17.931], [2.724, 0.544, 23.612], [2.963, 9.241, 19.537], [1.605, 4.055, 20.012], [4.02, 5.794, 23.239], [9.303, 0.886, 19.234], [6.604, 4.045, 22.136], [4.143, 7.607, 19.634], [10.415, 7.547, 23.666], [5.171, 4.044, 23.663], [2.726, 7.547, 23.614], [6.436, 4.151, 15.899], [9.306, 7.631, 19.797], [9.263, 9.294, 23.234], [2.76, 5.798, 21.657], [0.233, 2.296, 21.845], [5.479, 9.296, 21.846], [1.505, 2.456, 17.957], [9.265, 2.295, 23.234], [5.66, 0.492, 18.15], [0.425, 0.482, 18.017], [5.166, 0.545, 23.665], [2.958, 2.245, 19.486], [7.973, 0.547, 23.599], [10.413, 0.545, 23.663], [0.266, 7.547, 18.377], [1.662, 5.791, 18.07], [7.976, 4.047, 23.612], [6.818, 7.43, 19.996], [6.596, 0.546, 22.133], [8.007, 2.303, 21.65], [8.308, 9.42, 19.492], [0.236, 5.797, 21.85], [10.418, 4.043, 23.665], [1.55, 0.527, 19.857], [1.35, 0.546, 22.141], [9.265, 5.793, 23.236], [6.857, 0.539, 19.989], [0.505, 7.515, 16.263], [6.599, 7.546, 22.133], [1.6, 7.538, 20.009], [3.101, 5.74, 19.514], [1.648, 9.138, 17.993], [5.775, 7.481, 16.096], [2.758, 2.292, 21.659], [8.137, 5.78, 19.558], [5.481, 2.296, 21.845], [7.896, 2.384, 19.601], [9.312, 3.817, 19.416], [4.395, 9.186, 17.41], [1.539, 8.979, 15.853], [1.836, 0.638, 13.01], [2.01, 0.39, 16.412], [8.258, 5.704, 15.867], [2.918, 2.012, 16.125], [4.078, 3.913, 19.425], [8.693, 0.295, 14.14], [5.756, 2.599, 11.321], [4.12, 0.421, 19.589], [7.114, 7.155, 11.992], [6.85, 9.245, 18.167], [2.154, 5.679, 15.675], [6.393, 1.129, 13.672], [4.853, 9.531, 14.638], [5.375, 3.465, 13.985], [8.898, 5.338, 13.483], [0.732, 9.61, 14.467]]}, "run_times": ["melt and quench of 2 cells with the learned potential PET-MAD, 64 runs (162 atoms): 2,042 to 5,028 s each on 4 vCPUs (AMD EPYC, Intel Xeon).", "r²SCAN relaxation, 128 runs (162 atoms): 118 to 1,230 s each on 16 vCPUs (AMD EPYC, Intel Xeon).", "HSE06 single point, 4 runs (162 atoms): 370 to 527 s each on 16 vCPUs (AMD EPYC)."]}